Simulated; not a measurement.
{"formula": "Ti2RuCu", "space_group": "P4/mmm", "property": "optical response and colour of a metal", "method": {"name": "r²SCAN", "program": "dft", "known_error": "In our tests on 21 metals, its reflectance near 633 nm missed the measured one by 4 percentage points in the median, but by 19 to 28 in copper, TiN and AuAl₂, and in an earlier test by 38 in VN."}, "notes": ["The spectrum is that of independent particles, without local fields or spin–orbit coupling. The free electrons' damping isn't calculated, but taken as 0.1 eV. The transitions between bands are smeared by 0.1 eV, and their lifetimes, which would smooth peaks and dips, are left out.", "A reflectance is a flat surface's at normal incidence, and the colour is that of its mirror reflection in daylight. They and ε are means over polarisations. The film is free-standing and has that mean ε, and the sunlight is AM1.5G. The sphere is far smaller than the wavelength, and a value for a range is a mean over photon energy. The dip is the lowest clear local minimum from 390 to 750 nm, and its place is only rough.", "r²SCAN puts the filled d bands of Cu too high, so any transitions from them begin too low, in a true metal by some tenths of an eV.", "The lowest plasmon is taken as the first energy at which ε₁ rises through zero with an ε₂ under 2, or under 5 if that zero is sharp. The strongest peak of energy loss can lie far higher. Over 8 eV ε₁ often grazes zero, so the plasmon can be many eV wide, and another zero could have counted. Its energy hasn't been tested against measurement."], "structure": {"cell": {"a": 4.322, "c": 3.07}, "sites": [["Ti", "2e", 0, 0.5, 0.5], ["Ru", "1a", 0, 0, 0], ["Cu", "1c", 0.5, 0.5, 0]], "relaxed_in": "r²SCAN", "starting_structure": "a calculated one from the Alexandria database"}, "values": {"unscreened_plasma_energy_of_free_electrons_eV": 4.41, "least_unscreened_plasma_energy_over_polarisations_eV": 4.22, "polarisation_of_plasmon_and_onset": "along c", "lowest_plasmon_eV": 14.98, "interband_onset_eV": null, "reflectance_percent": {"450 nm": 49, "550 nm": 53, "633 nm": 51, "650 nm": 51}, "permittivity_at_633_nm": {"ε1": 6.8, "ε2": 21}, "dip_in_reflectance": {"wavelength_nm": 450, "reflectance_percent": 49}, "interband_ε2": {"0.5 eV": 48, "0.75 eV": 26, "1 eV": 29, "1.25 eV": 28, "1.5 eV": 22, "2 eV": 21, "3 eV": 20, "5 eV": 13}, "colour_CIELAB": {"L*": 77, "a*": -2, "b*": 3, "C*": 3}, "sunlight_absorbed_by_an_opaque_piece_percent": 44, "daylight_through_a_10_nm_film_percent": 20, "width_of_hyperbolic_range_eV": 0.0, "absorption_of_a_small_sphere_in_water_um2_per_um3": {"400 to 700 nm": 11, "700 to 1350 nm": 5.2}, "mean_interband_ε2_from_800_to_2500_nm": 28}, "ground_state": {"method": "r²SCAN", "program": "dft", "energy_above_hull_meV_per_atom": 78, "magnetic_order": "none"}, "notes_on_the_results": {"notes": ["The free electrons' plasma energy is 4.41 eV (4.2 across c and 4.8 along c). The plasmon is given for light polarised along c, where the crystal conducts best. That polarisation's ε₁ first rises through zero at 1.16 eV, but with an ε₂ of 23 that is too damped to count as a plasmon. The lowest zero that is sharp, or has little loss, is the plasmon at 14.98 eV.", "For light polarised along c, the ε₂ of the transitions between bands is already over 1 at 0.3 eV, the lowest energy that is looked at, so no onset is given. A clear window, in which it stays under 1 just above the plasmon, is looked for only where the plasmon lies under 5 eV.", "The absorption of a small sphere of it in water has no strong, clear peak between 0.5 and 5 eV, but rises to 39 μm² per μm³ by 5 eV. The sphere's plasmon needs ε₁ near −3.5 and a small ε₂.", "From 0.88 eV to 1.15 eV, ε₁ is negative for one polarisation and positive for another, and that is the widest of several such stretches. But to count as hyperbolic it has to be larger in size than ε₂ in both, and no such range is 0.05 eV wide. Within that stretch it comes nearest at 0.98 eV, where ε is 5.9 + 32i across c and −6.4 + 27i along c."]}, "run_times": {"this_property": ["r²SCAN single point with independent-particle optics (4 atoms, 980 k-points, 490-point k-mesh for the optics, 65 bands, k·p interpolation between the k-points): 49 s on 4 vCPUs (Intel Xeon)."]}}